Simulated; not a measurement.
{"formula": "CrFe5", "space_group": "C2/m", "property": "electric field gradients and quadrupole couplings", "method": {"name": "r²SCAN", "program": "dft", "known_error": "In our tests on 74 crystals, none a known magnet or with a U, 83 quadrupole couplings lay typically 10% from the measured ones, but small ones can be far off, and in four salts with nearly degenerate d orbitals Fe's Mössbauer splittings were mostly 1.6 to 3 times too large."}, "notes": ["The gradients are for atoms at rest. Vzz is the tensor's principal value of largest size. A coupling is the size of eQVzz/h, for the isotope's tabulated quadrupole moment Q (Stone, IAEA, INDC(NDS)-0833, 2021). A site's number counts its element's sites in the structure's order.", "The gradients are those of the magnetic state, whose order, uneven filling of the orbitals or slight distortion can give a site a gradient or an asymmetry that the structure's symmetry forbids. Where it makes a site's atoms differ, the largest is given. An NQR line leaves out the hyperfine field of that order, which would split it.", "The remaining notes are on the crystal's structure and ground state.", "r²SCAN puts the magnetic metals Cr, Fe and Co too low in energy beside many of their compounds, so one that has been made can seem unstable, most of all where that element is among its competing phases.", "r²SCAN can give a metal moments that are too large, or that the real one lacks, and can choose the wrong order."], "caution": "Some of these results are doubtful; see the notes after them.", "values": {"sites": {"Cr": {"Vzz_1e21_V_per_m2": 1.61, "asymmetry": 0.55, "Vzz_axis": "along b", "isotope": "53Cr", "quadrupole_coupling_size_MHz": 5.82, "highest_NQR_line_MHz": 3.06}, "Fe1": {"Vzz_1e21_V_per_m2": 2.11, "asymmetry": 0.48}, "Fe2": {"Vzz_1e21_V_per_m2": 2.77, "asymmetry": 0.48}, "Fe3": {"Vzz_1e21_V_per_m2": -2.86, "asymmetry": 0.7}}}, "structure": {"cell": {"a": 9.052, "b": 2.899, "c": 5.717, "beta": 108.61}, "sites": [["Cr", "2a", 0, 0, 0], ["Fe", "2c", 0, 0, 0.5], ["Fe", "4i", 0.3311, 0, 0.1689], ["Fe", "4i", 0.3335, 0, 0.6628]], "relaxed_in": "r²SCAN", "starting_structure": "a calculated one from the Alexandria database"}, "ground_state": {"method": "r²SCAN", "program": "dft", "energy_above_hull_meV_per_atom": 51, "magnetic_order": "ferrimagnetic"}, "notes_on_the_results": {"notes": ["By Löwdin's projections, Cr's d orbitals hold 5.11 electrons, and dxy + dx²−y² − (dxz + dyz)/2 − dz² is −0.04, with z along the axis of Vzz. These counts move charge from anions to cations, so they compare only between sites with like neighbours, and to about 0.03 electron. A positive imbalance makes Vzz more positive, but uneven p orbitals, which aren't counted, often outweigh it.", "At Fe1, Fe2 and Fe3, a coarser mesh of k-points may change the gradient by up to a quarter, or by 0.04 × 10²¹ V/m² where it is small.", "The remaining notes are on the crystal's structure and ground state.", "The crystal's relaxation began in space group Cm with 6 atoms in the primitive cell, and ended within 0.03 Å of the higher symmetry of space group C2/m."]}, "run_times": {"this_property": ["r²SCAN single point with electric field gradients, 2 runs (6 atoms, spin-polarised): 80 s (2,916 k-points) and 2.3 min (5,670 k-points) on 16 vCPUs (AMD EPYC).", "r²SCAN single point (6 atoms, 1,152 k-points, spin-polarised): 39 s on 16 vCPUs (AMD EPYC).", "Together these used 68 vCPU-minutes."]}}